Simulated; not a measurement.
{"formula": "MgIn4Sn", "space_group": "C2/c", "property": "relaxed structure and formation energy", "method": {"name": "r²SCAN", "program": "dft", "known_error": "On alloys and other crystals with few anions or none in our tests, it missed measured formation enthalpies by 0.05 eV per atom and volumes by 1.5% on average. Its competing phases and elements may have used any of our builds. Put on one zero, their energies agreed within 0.13 meV per atom in nine of ten, but about one magnetic run in fifty ended in another state."}, "notes": ["The hull is built from a list of measured and predicted phases of these elements, in the same method. Most of those were relaxed by a learned potential and then loosely by DFT, which in a few left the potential's cell as it was.", "The states at the Fermi level are averaged over about 0.1 eV.", "A label such as In1 counts that element's sites, in the structure's order.", "The formation energy is relative to hcp Mg, tetragonal In and grey Sn.", "Our list of phases has no other structure of this formula, so none was compared.", "r²SCAN puts grey tin, the reference for Sn, about 0.1 eV per atom too far below white tin, the metal (against the real difference in Mehl et al., arXiv:2010.07168). So a metal's formation energy can be about 0.1 eV too high for each Sn atom, as our fit to measured intermetallics also finds, with a wide scatter. That changes its energy above the hull only where elemental Sn is a competing phase."], "structure": {"cell": {"a": 6.2, "b": 17.702, "c": 5.644, "beta": 96.55}, "sites": [["Mg", "4e", 0, 0.2025, 0.25], ["In", "8f", 0.2485, 0.0413, 0.2492], ["In", "8f", 0.2493, 0.137, 0.7474], ["Sn", "4e", 0, 0.7017, 0.25]], "relaxed_in": "r²SCAN", "before_relaxation": {"source": "a calculated one from the Alexandria database", "space_group": "C2/c", "cell": {"a": 6.344, "b": 17.888, "c": 5.708, "beta": 101.81}, "sites": [["Mg", "4e", 0, 0.2063, 0.25], ["In", "8f", 0.2487, 0.044, 0.2535], ["In", "8f", 0.2498, 0.1342, 0.7476], ["Sn", "4e", 0, 0.7047, 0.25]]}}, "values": {"formation_energy_eV_per_atom": -0.009, "energy_above_hull_meV_per_atom": 69, "cohesive_energy_eV_per_atom": 2.44, "band_gap_eV": 0.0, "states_at_fermi_level_per_eV_per_atom": 0.42, "unenhanced_sommerfeld_coefficient_mJ_per_K2_per_mol_of_atoms": 0.98, "density_g_per_cm3": 6.5, "volume_Å3_per_atom": 25.64, "magnetic_order": "none", "formation_energy_with_spin_orbit_eV_per_atom": -0.01, "band_gap_with_spin_orbit_eV": 0.0, "states_at_fermi_level_with_spin_orbit_per_eV_per_atom": 0.42, "dimensions_of_bonding": 3, "is_polar": false, "nearest_neighbours_Å": {"In–In": 3.08, "Mg–Sn": 3.1}, "neighbours": {"Mg": "4 Sn (2 at 3.10 and 2 at 3.29 Å) and 8 In (4 at 3.24, 2 at 3.26 and 2 at 3.57 Å) [anticuboctahedron]", "In1": "7 In at 3.08 to 3.30 Å, 1 Sn at 3.24 Å and 1 Mg at 3.24 Å", "In2": "5 In at 3.09 to 3.30 Å, 3 Mg (1 at 3.24, 1 at 3.26 and 1 at 3.57 Å) and 3 Sn (1 at 3.25, 1 at 3.28 and 1 at 3.55 Å)", "Sn": "4 Mg (2 at 3.10 and 2 at 3.29 Å) and 8 In at 3.24 to 3.55 Å [anticuboctahedron]"}, "lowest_mixture_of_other_formulas": [{"formula": "In", "space_group": "Cmce", "share_of_atoms": 0.667, "formation_energy_eV_per_atom": -0.019, "lies_below_the_elements_reference": true, "structure_is_by_analogy": true}, {"formula": "Mg2Sn", "space_group": "Fm-3m", "share_of_atoms": 0.25, "formation_energy_eV_per_atom": -0.26, "structure_is_from": "the Materials Project"}, {"formula": "Sn", "share_of_atoms": 0.083}], "energy_above_that_mixture_meV_per_atom": 69}, "notes_on_the_results": {"notes": ["DFT reaches this structure both by itself and after a learned potential has taken the relaxation's first steps. No distortion of lower symmetry was looked for, except any that an order of spins or orbitals brings, so the crystal may be unstable against one.", "The values with spin–orbit coupling rest on a further run, with no atom moved. All the others leave it out. The coupling's change in the states at the Fermi level is only rough, above all near a band's edge, since its tetrahedra aren't corrected for the bands' curvature.", "The relaxed crystal is itself among the listed phases, one from Alexandria.", "No moments survive from a start with parallel spins."]}, "run_times": {"relaxation_and_ground_state": ["The learned potential PET-MAD, first guess at the structure, which DFT may not use (12 atoms): 14 s on 4 vCPUs (Intel Xeon).", "r²SCAN single point, 3 runs (12 atoms): from 11 s (108 k-points, light settings) to 13 s (32 k-points, spin-polarised) on 4 vCPUs (AMD EPYC), summing to 36 s.", "r²SCAN single point, 2 runs (12 atoms): 9 s (108 k-points, spin-polarised, light settings) and 17 s (320 k-points) on 16 vCPUs (AMD EPYC).", "r²SCAN relaxation, 4 runs (12 atoms): from 13 s (135 k-points, 8 steps) to 30 s (320 k-points, 7 steps) on 16 vCPUs (AMD EPYC), summing to 77 s.", "r²SCAN single point with band energies (12 atoms, 135 k-points, bands at 238 k-points): 13 s on 16 vCPUs (AMD EPYC).", "r²SCAN single point with density of states (12 atoms, 60 k-points, 480-point k-mesh for the density of states): 12 s on 16 vCPUs (AMD EPYC).", "r²SCAN+SOC single point with density of states (12 atoms, 60 k-points, 480-point k-mesh for the density of states): 43 s on 16 vCPUs (AMD EPYC).", "Together these used 49 vCPU-minutes."]}}